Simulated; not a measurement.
{"formula": "HfCo", "space_group": "Pm-3m", "property": "relaxed structure and ground state", "method": {"name": "r²SCAN", "program": "dft", "spin_orbit_shift_from": {"band gap": "r²SCAN+SOC", "formation energy": "r²SCAN+SOC"}, "in_general": "The crystal is relaxed with density functional theory in a plane-wave PAW code, using r²SCAN, a meta-GGA functional, with spin. DFT starts from a learned potential's guess (PET-MAD or PET-OMat) where that lies near the starting structure, and from the starting structure too where the guess goes far. A few collinear magnetic orders are tried wherever a moment survives, and the relaxation keeps the starting symmetry unless such an order lowers it. All this is at 0 K, for perfectly ordered crystals, without zero-point energy, spin–orbit coupling, a Hubbard U or long-range dispersion forces.", "caveats": ["In our tests r²SCAN made most magnetic metals' net moments too large, a few by over half. A weak moment can be several times too large, and even a large one may not be real.", "r²SCAN puts the magnetic metals Cr, Fe and Co too low in energy beside many of their compounds, so one that has been made can seem unstable, most of all where that element is among its competing phases. In our tests, the formation energies of CoSb, Co₂P, Zr₂Co, HfCo₂, FeGe, FeSi and Cr₃Si lay about 0.1 to 0.2 eV per atom above measured ones, but those of Pt's alloys with Cr or Fe (CrPt₃, FePt, FePt₃ and Fe₃Pt) lay about as far below.", "In tests, the formation energies of hafnium's oxides and nitrides differed by up to 0.07 eV per atom between programs that used the same functional."]}, "notes": ["r²SCAN puts the magnetic metals Cr, Fe and Co too low in energy beside many of their compounds, so one that has been made can seem unstable, most of all where that element is among its competing phases. In our tests, the formation energies of CoSb, Co₂P, Zr₂Co, HfCo₂, FeGe, FeSi and Cr₃Si lay about 0.1 to 0.2 eV per atom above measured ones, but those of Pt's alloys with Cr or Fe (CrPt₃, FePt, FePt₃ and Fe₃Pt) lay about as far below.", "In our tests r²SCAN made most magnetic metals' net moments too large, a few by over half. A weak moment can be several times too large, and even a large one may not be real."], "values": {"volume_Å3_per_atom": 15.91, "density_g_per_cm3": 12.39, "formation_energy_eV_per_atom": -0.412, "cohesive_energy_eV_per_atom": 5.96, "band_gap_eV": 0.0, "formation_energy_with_spin_orbit_eV_per_atom": -0.423, "band_gap_with_spin_orbit_eV": 0.0, "magnetic_order": "ferromagnetic", "net_spin_moment_μB_per_formula_unit": 0.97, "largest_atomic_spin_moment_μB": 1.44}, "structure": {"cell": {"a": 3.169}, "sites": [["Hf", "1a", 0, 0, 0], ["Co", "1b", 0.5, 0.5, 0.5]], "relaxed_in": "r²SCAN", "starting_structure": "a measured one from the Crystallography Open Database", "before_relaxation": {"space_group": "Pm-3m", "cell": {"a": 3.164}, "sites": [["Hf", "1a", 0, 0, 0], ["Co", "1b", 0.5, 0.5, 0.5]]}}, "measured": ["Measured at an unlisted temperature: a = 3.164 Å (Journal of the Less-Common Metals 64, 277, 1979; COD 1525530). The relaxed volume is 0.5% larger."], "notes_on_the_results": {"notes": ["Relaxed HfCo: space group Pm-3m, 2 atoms in the primitive cell, 15.91 Å³ per atom, 12.39 g/cm³", "Neighbours: Hf has 8 Co at 2.74 Å and 6 Hf at 3.17 Å. Co has 8 Hf at 2.74 Å and 6 Co at 3.17 Å.", "Formation energy: −0.412 eV per atom, from hcp Hf (space group P6_3/mmc) and ferromagnetic fcc Co (space group Fm-3m, lower in r²SCAN than its usual form).", "Cohesive energy: 5.96 eV per atom, from free atoms. The elements' own are Hf 6.36, Co 4.73. The calculated values leave out spin–orbit coupling, which lowers the cohesive energy of this crystal by 0.21 eV per atom, to 5.75. That estimate combines the change in its formation energy with those in the elements' own cohesive energies.", "Magnetism: ferromagnetic, with a net moment of 0.97 μB per formula unit (μ₀M = 0.354 T). The moments within atomic spheres, whose radii are about 0.4 of each atom's shortest bond and so grow with it, are Hf −0.18, Co 1.44 μB.", "This is the lowest state found from seven collinear starts. On the structure relaxed from parallel spins, rougher runs with fewer k-points give the states these energies in meV per Co, by the share of Co–Co pairs that are opposed: parallel, 0; 1/6 at 3.17 Å, +42; 1/3 at 3.17 Å, +106; half at 3.17 Å, +142; all at 3.17 Å, +168. With each relaxed and with the full k-points, the best other state lies 34 meV per Co higher. The best other state turns over less often than the simplest orders do, as with two layers up and two down, or unevenly, as with one spin in four. The lowest of those simplest orders lies at +105 meV per Co with the full k-points. The list leaves out further states, from +146 up.", "Band gap (r²SCAN): none, so it is a metal. The density of states at the Fermi level, averaged over about 0.1 eV, is 0.38 per eV per atom. Its spin polarisation is 63%, in favour of the majority spin.", "In r²SCAN it is a metal with spin–orbit coupling and without it. The coupling lowers the density of states at the Fermi level by 0.01 per eV per atom, to 0.37.", "Spin moments in μB with the coupling (and without it, on the same k-mesh), given without their signs, and started from the ground state's own along c: Hf 0.18 (0.18), Co 1.44 (1.44), net 0.98 (0.97) per formula unit. Orbital moments aren't counted.", "In r²SCAN the coupling lowers the formation energy by 0.011 eV per atom, to −0.423."]}, "run_times": {"this_calculation": ["r²SCAN single point, 10 runs: from 3 s (2 atoms, 250 k-points, spin-polarised) to 82 s (8 atoms, 676 k-points, spin-polarised) on 4 vCPUs, summing to 3.5 min.", "r²SCAN relaxation, 2 runs (2 atoms, spin-polarised): 28 s (6,912 k-points, 4 steps) and 33 s (2,916 k-points, 5 steps) on 4 vCPUs (AMD EPYC).", "r²SCAN relaxation, 2 runs (spin-polarised, 7 steps): 61 s (8 atoms, 288 k-points) and 99 s (4 atoms, 3,150 k-points) on 16 vCPUs (AMD EPYC).", "r²SCAN single point with band energies (2 atoms, 6,912 k-points, bands at 231 k-points, spin-polarised): 15 s on 4 vCPUs (AMD EPYC).", "r²SCAN single point with density of states (2 atoms, 4,394 k-points, spin-polarised): 24 s on 4 vCPUs (Intel Xeon).", "r²SCAN+SOC single point with density of states (2 atoms, 4,394 k-points): 2.8 min on 4 vCPUs (Intel Xeon).", "Together these used 74 vCPU-minutes."]}}